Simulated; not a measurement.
{"formula": "Ca2Rh5InB2", "space_group": "P4/mbm", "property": "electric field gradients and quadrupole couplings", "method": {"name": "r²SCAN", "program": "dft", "known_error": "In our tests on 74 crystals, 83 quadrupole couplings of various elements lay typically 10% from the measured ones, and within 25% four times in five, though small ones can be far off."}, "notes": ["The gradients are for atoms at rest. Vzz is the tensor's principal value of largest size. A coupling is the size of eQVzz/h, for the isotope's tabulated quadrupole moment Q (Stone, IAEA, INDC(NDS)-0833, 2021). A site's number counts its element's sites in the structure's order.", "Spin–orbit coupling is left out, which can move the gradients at and beside In. In our tests it moved some heavy elements' by next to nothing, and Bi's in Bi₂Se₃ by over half."], "caution": "Some of these results are doubtful; see the notes after them.", "structure": {"cell": {"a": 9.824, "c": 3.026}, "sites": [["Ca", "4g", 0.1775, 0.6775, 0], ["Rh", "2c", 0, 0.5, 0.5], ["Rh", "8j", 0.0694, 0.2287, 0.5], ["In", "2a", 0, 0, 0], ["B", "4g", 0.3786, 0.8786, 0]], "relaxed_in": "r²SCAN", "starting_structure": "a calculated one from the Alexandria database"}, "values": {"sites": {"Ca": {"Vzz_1e21_V_per_m2": 4.67, "asymmetry": 0.32, "isotope": "43Ca", "quadrupole_coupling_size_MHz": 4.61, "highest_NQR_line_MHz": 0.978}, "Rh1": {"Vzz_1e21_V_per_m2": -6.21, "asymmetry": 0.14}, "Rh2": {"Vzz_1e21_V_per_m2": 3.16, "asymmetry": 0.63}, "In": {"Vzz_1e21_V_per_m2": 7.78, "asymmetry": 0.0, "Vzz_axis": "along c (towards a neighbouring In)", "isotope": "115In", "quadrupole_coupling_size_MHz": 145, "highest_NQR_line_MHz": 24.2}, "B": {"Vzz_1e21_V_per_m2": 0.33, "asymmetry": 0.58, "isotope": "11B", "quadrupole_coupling_size_MHz": 0.323, "highest_NQR_line_MHz": 0.17}}}, "ground_state": {"method": "r²SCAN", "program": "dft", "energy_above_hull_meV_per_atom": 0, "magnetic_order": "none"}, "notes_on_the_results": {"notes": ["By Löwdin's projections, In's p orbital along the axis of Vzz holds 0.68 electrons, and the two across it 0.84 each on average. These counts move charge from anions to cations, so they compare only between sites with like neighbours, and to about 0.03 electron. In our tests an imbalance of under 0.2 electron followed the gradient poorly.", "At Ca, Rh1, Rh2 and B, a coarser mesh of k-points may change the gradient by up to a quarter, or by 0.04 × 10²¹ V/m² where it is small."]}, "run_times": {"this_property": ["r²SCAN single point with electric field gradients, 2 runs (20 atoms): 12 s (288 k-points) and 19 s (650 k-points) on 16 vCPUs (AMD EPYC).", "r²SCAN single point (20 atoms, 288 k-points): 13 s on 16 vCPUs (AMD EPYC).", "Together these used 12 vCPU-minutes."]}}